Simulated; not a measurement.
{"fragment": "C2H2", "formula": "C2H2", "face": "hexagonal MoSi₂(10-11)", "about": "Part of a network of reactions for the thermal atomic layer deposition of MoSi2 on itself. The slab was cut from the crystal at rev-vdW-DF2's lattice (a = 4.612, c = 6.600 Å), and is 6.8 Å thick, with its lowest 45% of atoms held and Si outermost. In rev-vdW-DF2 it had the lowest surface energy, by only 0.7%, of 24 endings of 6 low-index faces that aren't polar, each in its smallest cell, at chemical potentials midway between those of the film's equilibria with its two neighbouring solids. In rev-vdW-DF2's tests of this slab with Cl, CO and an adatom, a finer k-mesh than the energies' moved an energy of adsorption by up to 0.02 eV (1.5%), a wider cell (where the site was the same) by 0.02 eV (1.3%), and more held layers by 0.03 eV (2.0%), where the percentages are of those energies' mean size. The solid MoSi2 of a cycle's reactions is the usual form, against which this one's static energy is +0.028 eV an atom in rev-vdW-DF2. The film is taken to be this form of the crystal, though it may grow in another, or be amorphous.", "method": "Plane-wave PAW DFT. rev-vdW-DF2 made the structures and vibrations, from starts that learned potentials proposed, and r²SCAN+rVV10, optB88-vdW and RPBE are single points on those structures. optB88-vdW is close kin to rev-vdW-DF2, so their agreement shows little, and RPBE has no dispersion, so it binds large fragments too weakly. A star marks what is adsorbed. Each fragment is alone in its cell on a clean face, where a film that grows is crowded and rough. Energies are electronic, with no zero-point energy unless they say so. The slab is Mo18Si42, with its lowest 27 atoms held, in a cell of 1.07 nm² by 22.5 Å, with a dipole correction. Its k-mesh is 2×2 shifted for structures and 3×3 for energies, which are extrapolated from a Gaussian smearing of 0.2 eV. Each energy had a search for lower electronic states. rev-vdW-DF2's also tested for a magnet, and the other methods have spin only where it found one. Free molecules and solids were relaxed in rev-vdW-DF2 too, in cells and meshes of their own, and each method has one cutoff for them and the slab. Atoms count as bonded within 1.22 times the sum of their covalent radii plus 0.1 Å, and hollows of different stacking aren't told apart. Wavenumbers are with the slab held still, so by the reduced mass the stretch of a bond to one of its atoms is too low, by up to about half where that atom is much the lighter.", "search": "The learned potential PET-MAD relaxed 40 starts, which were made by docking it at random sites. It then tried 16 changes to the lowest. Another learned potential relaxed 96 more starts. DFT relaxed 5 of the proposed structures.", "known_errors": ["Against 9 binding energies of H, O and small molecules on Ru, Rh and Ir, derived from measurements, the mean absolute error was 0.33 eV (29% of the mean size) in rev-vdW-DF2, 0.49 (43%) in r²SCAN+rVV10, 0.33 (29%) in optB88-vdW and 0.29 (25%) in RPBE. In rev-vdW-DF2, all of them were too strong. RPBE's error is mostly that of NH₃ and two alkanes, which it binds too weakly or not at all. In rev-vdW-DF2, 7 differences between them of over 0.2 eV (0.61 on average) were 25% off, and 100% had the right sign. So rev-vdW-DF2 missed our pass mark (0.2 eV and 25%, with differences under 50% off and 85% right in sign). Trends between faces are barely tested. No measured case had a halogen, a precursor or a large ligand, or was on Mo or a compound.", "A random 75 early fragments were searched again, about three times as hard and from another seed. In rev-vdW-DF2 that found a state over 0.1 eV lower (3% of a mean formation energy) in 6 of them, by at most 0.8 eV. The larger ones among them had had about 50 to 65 starts on PET-MAD, where later ones have 112."], "adsorption_energy_eV": {"reaction": "C2H2(g) → C2H2*", "rev-vdW-DF2": -2.75, "r²SCAN+rVV10": -2.99, "optB88-vdW": -2.68, "RPBE": -2.07, "range": "0.92 eV, 35% of their mean size (0.31 eV without RPBE)", "signs": "agree"}, "formation_energy_eV": {"reaction": "2 CH4(g) → C2H2* + 3 H2(g)", "rev-vdW-DF2": 1.76, "r²SCAN+rVV10": 1.92, "optB88-vdW": 1.75, "RPBE": 2.47, "range": "0.72 eV, 36% of their mean size (0.17 eV without RPBE)", "signs": "agree"}, "desorption": {"about": "Whole, by detailed balance with an ideal gas, assuming that every collision sticks with no barrier, on 15 sites a nm². It may react sooner. The adsorbate's atoms vibrate harmonically on a rigid slab, with imaginary modes and those under 50 cm⁻¹ raised to that, which understates the entropy of what is loosely bound.", "°C": [200, 300, 400], "rev-vdW-DF2_zero_point_change_on_adsorbing_eV": 0.12, "free_energy_of_adsorption_at_10_Pa_eV": {"rev-vdW-DF2": [-1.43, -1.16, -0.9], "r²SCAN+rVV10": [-1.67, -1.41, -1.14], "optB88-vdW": [-1.35, -1.09, -0.82], "RPBE": [-0.75, -0.48, -0.22]}, "log10_rate_constant_per_s": {"rev-vdW-DF2": [-11.0, -6.0, -2.6], "r²SCAN+rVV10": [-13.6, -8.2, -4.4], "optB88-vdW": [-10.2, -5.4, -2.0], "RPBE": [-3.8, -0.1, 2.5], "range": [9.8, 8.1, 6.9], "range_without_RPBE": [3.4, 2.8, 2.4]}}, "in_rev-vdW-DF2": {"bonded": "C to 1 Mo and 1 Si (×2)", "bonds_to_the_slab_Å": {"C1–Si(s)": [1.84], "C1–Mo(s)": [2.42], "C3–Si(s)": [1.87], "C3–Mo(s)": [2.35]}, "own_bonds_Å": {"C1–H2": 1.1, "C1–C3": 1.4, "C3–H4": 1.1}, "bader_charge_e": -1.59, "bader_charges_e": {"C1": -0.85, "H2": 0.05, "C3": -0.84, "H4": 0.05}, "work_function_eV": {"clean": 5.07, "with_it": 4.8}, "d_band_centre_of_the_bonded_atoms_when_clean_eV": -0.1, "largest_move_of_a_slab_atom_Å": 0.34, "wavenumbers_cm-1": "267 368 410 506 626 732 884 1064 1231 1301 3008 3029", "poses_and_their_eV_above_it_on_the_structures_mesh": [["C to 1 Mo and 1 Si (×2)", 0.0], ["C to 1 Mo and 1 Si (×2)", 0.15], ["C to 2 Si; C to 1 Mo and 1 Si", 0.27], ["C to 1 Si (×2)", 0.55], ["C to 1 Mo and 1 Si; C to 2 Si", 0.62]], "structure_Å": "C1 0.00 0.00 0.82; H2 -0.26 -0.83 1.48; C3 -0.70 1.20 0.92; H4 -1.47 1.29 1.70; Mo(s) -1.37 0.32 -1.15; Si(s) 1.20 -0.38 -0.54; Si(s) -0.21 2.80 0.09"}, "run_times": ["a search for a fragment's poses with the learned potential PET-MAD (64 atoms): 117 s on 16 vCPUs (Intel Xeon).", "relaxations with a learned potential, and not DFT (64 atoms): 13 s on one shared H100.", "rev-vdW-DF2 relaxation of a slab, 6 runs (60 to 64 atoms): 35 to 148 s each on 16 vCPUs (AMD EPYC, Intel Xeon).", "rev-vdW-DF2 single point on a slab, with a search for lower electronic states, 3 runs (60 to 64 atoms): 17 to 385 s each on 16 vCPUs (AMD EPYC, Intel Xeon).", "r²SCAN+rVV10 single point on a slab, with a search for lower electronic states, 2 runs (60 to 64 atoms): 61 to 179 s each on 16 vCPUs (AMD EPYC, Intel Xeon).", "optB88-vdW single point on a slab, with a search for lower electronic states, 2 runs (60 to 64 atoms): 25 to 101 s each on 16 vCPUs (AMD EPYC, Intel Xeon).", "RPBE single point on a slab, with a search for lower electronic states, 2 runs (60 to 64 atoms): 34 to 39 s each on 16 vCPUs (Intel Xeon).", "rev-vdW-DF2 force constants of an adsorbate by finite differences in the DFT code (64 atoms): 348 s on 16 vCPUs (Intel Xeon)."]}